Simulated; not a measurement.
{"formula": "Sr2InSbSe5", "space_group": "Cmc2_1", "property": "Bader charges", "method": {"name": "r²SCAN+rVV10, with Bader's analysis of the density", "program": "our DFT code", "known_error": "In our tests on over 100 crystals, our DFT code's and VASP's mean charges of an element differed by 0.01 e in the median, and by about 0.3 e at most, in perchlorates, where our DFT code's match a calculation with all the electrons."}, "notes": ["Sites are numbered by element in the order of the structure's list, and are given only where an element's atoms differ by 0.05 e or more.", "A Bader charge is not an oxidation state: in a salt it's usually smaller, and in an alloy it also counts how the atoms share the space.", "Our own script averages the atoms' charges, and gives any maximum of the density on a bond between two like atoms of a non-metal or metalloid to those atoms.", "The values leave out spin–orbit coupling.", "The remaining notes are on the crystal's structure and ground state.", "Without spin–orbit coupling, a narrow gap in r²SCAN+rVV10 of a compound of Sb, Te, Hg or Tl can be too wide as well as too narrow."], "structure": {"cell": {"a": 4.192, "b": 18.493, "c": 12.849}, "sites": [["Sr", "4a", 0, 0.1113, 0], ["Sr", "4a", 0, 0.1285, 0.3738], ["In", "4a", 0, 0.4405, 0.2381], ["Sb", "4a", 0, 0.2181, 0.6616], ["Se", "4a", 0, 0.0445, 0.621], ["Se", "4a", 0, 0.2807, 0.0143], ["Se", "4a", 0, 0.3099, 0.3237], ["Se", "4a", 0, 0.3593, 0.6838], ["Se", "4a", 0, 0.4949, 0.9125]], "relaxed_in": "r²SCAN+rVV10", "starting_structure": "a calculated one from the Alexandria database"}, "values": {"mean_charges_e": {"Sr": 1.53, "In": 1.09, "Sb": 1.02, "Se": -1.04}, "charges_of_unlike_sites_e": {"Se1": -0.88, "Se2": -1.01, "Se3": -0.99, "Se4": -1.13, "Se5": -1.16}, "mean_basin_volumes_Å3": {"Sr": 19.7, "In": 19.6, "Sb": 22.3, "Se": 33.6}}, "ground_state": {"method": "r²SCAN+rVV10", "program": "our DFT code", "energy_above_hull_meV_per_atom": 7, "magnetic_order": "none"}, "run_times": {"this_property": ["Our DFT code, r²SCAN+rVV10 single point with Bader charges (18 atoms, 80 k-points): 20 s on 16 vCPUs (AMD EPYC)."]}}